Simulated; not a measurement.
{"material": "amorphous SiO₂/largely crystalline HfO₂ with an oxide layer of 50% Dy and 50% Po", "family": "dipole layers between amorphous silica and largely crystalline hafnia", "design": {"dopant": "Dy", "codopant": "Po", "share": 50}, "added_cations_1e14_per_cm2": {"Dy": 3.63, "Po": 3.63}, "method": "Learned potentials made this structure. NEP89 quenched the two films, and PET-MAD relaxed them, and then, with every mass set to 25 u, melted the middle of the stack at 5000 K, held it at 3200 K for 4.5 ps, cooled it to 1400 K in 9 ps and then to 100 K, and relaxed it. r²SCAN in our DFT code at 500 eV (PAW, Γ point, dipole correction) then relaxed it for up to 12 steps, towards 0.12 eV/Å. Atoms tagged 0 stayed where the potentials put them, and those tagged 2 moved as one body. The undoped stacks' and crystalline oxides' values were calculated beforehand in our DFT code, with the same PAW files. A threshold shift is the vacuum step of a blank, which is the same stack with a layer of HfO₂, less this stack's. The learned potential is poor for open 4f shells, so it melted Y in place of Dy, and only the DFT relaxation tells the two apart. There Dy is trivalent, with its 4f electrons held in the core, so their levels are left out of the gap.", "check_against_measurements": "This method missed its check: for six elements, differences between mean shifts were 0.32 V off, where 0.25 was allowed and predicting no change gives 0.44. That supports a large change's direction, and not its size. The other quantities are unchecked. Measured with Dy alone, in other stacks: about −0.25 V from a 1 nm cap, of which an unknown share reached the interface (Van Elshocht et al., Journal of Vacuum Science and Technology B 27, 209, 2009). No measured shift was compared for Po.", "limits": "There is no silicon channel, gate metal or fixed charge, and the layer was put at the interface by hand. The potentials have no explicit long-range electrostatics. PET-MAD's energies favour large dipoles more than r²SCAN's do, so it probably exaggerates differences between layers. The slab's free faces can set its gap. The melt's height is fixed by an assumed volume for each oxide, which the added thickness mostly repeats.", "note": "This is one small glass. Its step scatters from glass to glass by 0.6 to 1.2 V, depending on the layer, so only the mean of many is a prediction. A state's shares are as our DFT code divides it among the atoms, and another division would give other shares.", "caution": "Some of these results are doubtful; see the notes after them.", "zero_of_the_shifts": "The blank only adds HfO₂ to HfO₂, which should shift nothing, yet its vacuum step lies 0.26 ± 0.05 V from that of the stack with no layer, for an unknown cause. So the zero of these shifts is unsure by about that much, and those from the blank were mostly more negative than the measured ones.", "threshold_shift_of_all_cells_V": {"mean": -0.681, "standard_error": 0.073, "cells": 126, "mean_from_the_stack_with_no_layer": -0.402}, "r2SCAN": {"vacuum_step_hafnia_less_silica_eV": -0.579, "slab_gap_eV": 2.752, "highest_filled_state_shares": {"O": 0.96, "Si": 0.0, "Hf": 0.04, "Po": 0.0, "Dy": 0.0}, "lowest_empty_state_shares": {"O": 0.47, "Si": 0.01, "Hf": 0.08, "Po": 0.44, "Dy": 0.01}, "threshold_shift_V": -1.065, "largest_force_left_eV_per_angstrom": 0.58, "dopants": {"Dy": {"effective_coordination_number": 5.42, "oxygen_bond_angstrom": 2.25, "share_of_its_oxygens_on_Si": 0.19, "share_of_its_oxygens_on_Hf": 0.81}, "Po": {"effective_coordination_number": 3.77, "oxygen_bond_angstrom": 2.108, "share_of_its_oxygens_on_Si": 0.14, "share_of_its_oxygens_on_Hf": 0.64}}, "Si_O_Si_bridges": 44, "oxygens_on_one_Si": 8, "O_O_bonds": 0}, "structure_from_the_learned_potentials": {"cell_angstrom": [10.5, 10.5, 29.0], "elements": "O Si Si O O Si Si O O Si O O Si O O O O O Si O O O O O O O O O Si O O Si O O O Si Si O O O Si O O O Si O O Si O O Si Si Si O Si O O O O Si O O Si Si Si O Si Si O O O O O O Hf O Hf Hf O O O O Hf Hf O Hf O O O O O O Hf Hf O O Hf Hf O O Hf O O Hf Hf O O O O Hf Hf O O Hf O O Hf O O O O O Hf O O Hf O Hf O Hf O O O O Hf O O O Hf O O O O Hf Po O O O Po Dy Dy O Po O O Dy Dy O O O O O Po O O O", "tags": "0111010000010110100011110101010100000000111101111010001110010101110110011122112221212211122212112211221222211112112111221212121112222212112211211111111111111111111111", "positions_angstrom": [[0.079, 10.281, 7.51], [9.902, 5.525, 12.958], [7.118, 6.305, 9.807], [0.677, 3.782, 9.683], [1.404, 2.57, 7.306], [7.274, 3.625, 8.82], [5.028, 10.358, 6.874], [2.867, 2.865, 5.196], [10.083, 4.404, 7.53], [9.795, 4.608, 5.918], [2.537, 8.238, 8.278], [2.513, 2.821, 16.434], [1.362, 2.436, 5.685], [8.496, 8.865, 18.471], [5.353, 1.172, 10.754], [9.0, 10.304, 5.351], [6.443, 7.536, 8.941], [5.268, 10.115, 8.454], [1.043, 3.939, 8.106], [8.203, 4.44, 5.567], [8.589, 9.136, 8.659], [6.151, 5.742, 10.966], [8.759, 5.941, 14.111], [0.359, 8.966, 9.913], [4.459, 1.349, 6.571], [3.099, 0.344, 13.039], [0.972, 0.906, 5.294], [4.144, 9.411, 10.825], [0.024, 10.211, 5.873], [2.724, 6.037, 12.461], [4.045, 9.175, 6.341], [5.074, 4.592, 10.526], [6.815, 3.069, 7.35], [0.403, 8.743, 5.351], [2.076, 5.134, 7.711], [9.358, 0.05, 8.562], [3.682, 5.298, 7.933], [0.218, 3.483, 5.158], [10.279, 6.094, 5.468], [7.656, 1.917, 5.232], [2.895, 9.998, 11.687], [0.212, 6.891, 12.549], [9.35, 4.893, 11.517], [4.033, 5.27, 9.502], [0.621, 7.326, 6.092], [7.549, 5.226, 8.712], [4.379, 4.126, 11.876], [5.31, 10.244, 10.056], [6.752, 9.599, 10.528], [2.228, 7.192, 5.881], [0.312, 10.331, 10.855], [4.264, 2.882, 6.042], [7.805, 0.562, 6.096], [8.265, 0.832, 7.641], [9.832, 3.561, 10.632], [5.964, 3.457, 9.788], [8.558, 3.092, 9.657], [6.435, 10.212, 6.092], [4.238, 3.925, 7.3], [1.652, 7.074, 11.844], [4.31, 6.599, 7.18], [1.547, 6.842, 10.225], [3.308, 7.849, 6.89], [3.758, 4.975, 13.119], [1.117, 7.859, 8.994], [9.792, 0.724, 9.921], [7.058, 3.302, 5.779], [7.542, 8.52, 9.635], [2.208, 8.592, 12.313], [5.545, 3.432, 5.163], [0.199, 7.421, 7.676], [10.326, 10.273, 12.358], [7.129, 0.62, 19.788], [5.42, 2.044, 13.371], [4.256, 3.686, 22.316], [0.374, 3.688, 23.791], [6.923, 9.001, 19.541], [6.817, 5.311, 18.718], [5.672, 5.44, 21.834], [3.142, 5.435, 22.028], [2.816, 0.184, 23.839], [9.605, 7.092, 20.303], [6.92, 1.935, 23.417], [3.213, 3.518, 18.363], [8.393, 5.436, 22.029], [6.921, 8.934, 23.417], [4.223, 3.433, 20.154], [4.353, 7.538, 16.581], [9.576, 3.664, 20.175], [8.065, 7.184, 23.84], [5.625, 3.688, 23.789], [5.669, 1.938, 21.831], [4.951, 5.607, 16.079], [1.671, 8.933, 23.418], [9.755, 0.267, 20.219], [2.183, 1.553, 18.655], [1.671, 5.434, 23.419], [4.257, 7.186, 22.318], [4.654, 1.836, 17.958], [8.902, 5.443, 18.105], [1.67, 1.935, 23.417], [0.375, 0.188, 23.79], [4.831, 5.8, 14.034], [9.508, 3.686, 22.317], [9.507, 7.187, 22.317], [0.374, 7.19, 23.793], [0.42, 1.939, 21.833], [0.376, 5.816, 16.156], [2.08, 9.198, 18.095], [2.193, 7.247, 17.026], [10.499, 5.405, 19.579], [3.143, 8.934, 22.029], [1.704, 7.987, 15.314], [2.509, 9.589, 14.561], [8.066, 0.184, 23.839], [7.139, 10.146, 13.129], [1.405, 4.269, 15.346], [2.915, 5.376, 16.497], [2.815, 7.182, 23.841], [3.142, 1.937, 22.028], [1.625, 4.422, 18.968], [8.392, 8.936, 22.029], [5.59, 1.978, 19.747], [2.817, 3.685, 23.842], [4.947, 4.852, 18.025], [9.506, 0.186, 22.316], [4.339, 0.291, 20.192], [8.779, 1.87, 19.578], [3.073, 3.87, 14.098], [4.256, 0.186, 22.316], [5.624, 0.19, 23.789], [0.422, 5.44, 21.834], [8.393, 1.937, 22.027], [5.624, 7.189, 23.792], [5.498, 9.267, 16.17], [0.421, 8.939, 21.833], [8.175, 2.043, 14.114], [5.492, 9.457, 18.154], [6.921, 5.434, 23.418], [5.671, 8.939, 21.834], [7.082, 3.291, 19.233], [3.69, 10.376, 16.088], [8.067, 3.684, 23.841], [3.505, 0.099, 18.418], [6.409, 8.275, 13.26], [10.149, 2.463, 11.719], [8.195, 7.314, 10.555], [6.919, 5.874, 16.686], [7.452, 2.377, 15.991], [4.213, 2.02, 15.126], [0.03, 8.834, 19.468], [0.885, 6.965, 18.495], [8.96, 6.585, 16.247], [0.448, 4.468, 13.573], [9.212, 1.6, 17.701], [0.772, 1.412, 16.972], [10.341, 1.632, 13.6], [6.254, 0.746, 15.878], [4.707, 8.947, 14.161], [1.879, 0.303, 10.729], [5.702, 3.537, 15.697], [6.517, 7.028, 19.569], [6.865, 1.508, 12.232], [7.026, 8.26, 15.196], [1.094, 0.34, 15.064], [0.034, 2.845, 15.565]]}, "structure_after_r2SCAN": {"cell_angstrom": [10.5, 10.5, 29.0], "elements": "O Si Si O O Si Si O O Si O O Si O O O O O Si O O O O O O O O O Si O O Si O O O Si Si O O O Si O O O Si O O Si O O Si Si Si O Si O O O O Si O O Si Si Si O Si Si O O O O O O Hf O Hf Hf O O O O Hf Hf O Hf O O O O O O Hf Hf O O Hf Hf O O Hf O O Hf Hf O O O O Hf Hf O O Hf O O Hf O O O O O Hf O O Hf O Hf O Hf O O O O Hf O O O Hf O O O O Hf Po O O O Po Dy Dy O Po O O Dy Dy O O O O O Po O O O", "tags": "0111010000010110100011110101010100000000111101111010001110010101110110011122112221212211122212112211221222211112112111221212121112222212112211211111111111111111111111", "positions_angstrom": [[0.079, 10.281, 7.51], [9.94, 5.324, 12.948], [7.126, 6.232, 9.806], [0.697, 3.7, 9.674], [1.404, 2.57, 7.306], [7.302, 3.547, 8.829], [5.028, 10.358, 6.874], [2.867, 2.865, 5.196], [10.083, 4.404, 7.53], [9.795, 4.608, 5.918], [2.537, 8.238, 8.278], [2.441, 2.26, 16.138], [1.362, 2.436, 5.685], [8.643, 7.925, 17.935], [5.356, 1.044, 10.923], [9.0, 10.304, 5.351], [6.477, 7.458, 8.91], [5.268, 10.115, 8.454], [1.043, 3.939, 8.106], [8.203, 4.44, 5.567], [8.625, 9.111, 8.672], [6.135, 5.635, 10.938], [8.779, 5.668, 14.03], [0.43, 8.911, 9.906], [4.459, 1.349, 6.571], [3.244, 0.104, 13.142], [0.972, 0.906, 5.294], [4.11, 9.307, 10.753], [0.024, 10.211, 5.873], [2.847, 5.93, 12.399], [4.045, 9.175, 6.341], [5.076, 4.452, 10.489], [6.815, 3.069, 7.35], [0.403, 8.743, 5.351], [2.076, 5.134, 7.711], [9.358, 0.05, 8.562], [3.682, 5.298, 7.933], [0.218, 3.483, 5.158], [10.279, 6.094, 5.468], [7.656, 1.917, 5.232], [2.945, 9.876, 11.736], [0.296, 6.677, 12.537], [9.392, 4.769, 11.47], [4.054, 5.216, 9.496], [0.621, 7.326, 6.092], [7.593, 5.146, 8.748], [4.362, 3.929, 11.805], [5.293, 10.202, 10.062], [6.757, 9.551, 10.451], [2.228, 7.192, 5.881], [0.32, 10.235, 10.856], [4.264, 2.882, 6.042], [7.805, 0.562, 6.096], [8.265, 0.832, 7.641], [9.852, 3.435, 10.617], [5.973, 3.342, 9.748], [8.586, 2.979, 9.626], [6.435, 10.212, 6.092], [4.238, 3.925, 7.3], [1.7, 6.903, 11.806], [4.31, 6.599, 7.18], [1.575, 6.746, 10.182], [3.308, 7.849, 6.89], [3.768, 4.757, 13.074], [1.14, 7.8, 8.986], [9.856, 0.671, 9.914], [7.058, 3.302, 5.779], [7.563, 8.457, 9.61], [2.195, 8.454, 12.279], [5.545, 3.432, 5.163], [0.199, 7.421, 7.676], [10.213, 10.081, 12.3], [7.01, -0.072, 19.536], [5.863, 1.919, 13.547], [4.155, 2.937, 22.018], [0.273, 2.94, 23.492], [7.16, 8.324, 19.245], [6.793, 4.683, 18.727], [5.571, 4.692, 21.535], [3.041, 4.687, 21.73], [2.715, -0.564, 23.541], [9.547, 6.384, 19.989], [6.819, 1.186, 23.118], [3.158, 2.948, 18.064], [8.292, 4.687, 21.73], [6.82, 8.185, 23.119], [4.06, 2.724, 19.883], [4.238, 6.997, 16.552], [9.489, 2.936, 19.904], [7.964, 6.435, 23.542], [5.524, 2.94, 23.49], [5.568, 1.19, 21.533], [4.958, 5.008, 16.064], [1.57, 8.184, 23.12], [9.536, -0.559, 19.846], [2.04, 0.891, 18.436], [1.57, 4.686, 23.121], [4.156, 6.437, 22.02], [4.49, 1.253, 17.694], [8.865, 4.79, 17.962], [1.57, 1.186, 23.118], [0.274, -0.56, 23.492], [4.952, 5.504, 13.945], [9.407, 2.937, 22.018], [9.406, 6.438, 22.019], [0.273, 6.441, 23.494], [0.319, 1.19, 21.535], [0.43, 5.526, 16.291], [1.928, 8.559, 17.927], [2.194, 6.671, 16.995], [10.521, 4.67, 19.331], [3.042, 8.186, 21.73], [1.731, 7.486, 15.237], [2.386, 9.106, 14.496], [7.965, -0.565, 23.541], [6.575, 9.567, 13.106], [1.349, 3.941, 15.355], [2.938, 4.756, 16.569], [2.714, 6.434, 23.543], [3.041, 1.188, 21.729], [1.268, 3.45, 18.322], [8.291, 8.187, 21.73], [5.447, 1.274, 19.479], [2.716, 2.936, 23.544], [4.923, 4.391, 18.067], [9.405, -0.562, 22.017], [4.221, -0.409, 19.883], [8.622, 1.178, 19.363], [3.077, 3.695, 14.067], [4.155, -0.563, 22.018], [5.523, -0.559, 23.491], [0.321, 4.691, 21.536], [8.292, 1.188, 21.728], [5.523, 6.44, 23.494], [5.406, 8.691, 16.052], [0.32, 8.19, 21.534], [8.38, 1.138, 14.182], [5.682, 8.756, 17.977], [6.82, 4.686, 23.12], [5.57, 8.19, 21.536], [6.978, 2.574, 19.02], [3.632, 9.828, 15.987], [7.966, 2.936, 23.543], [3.323, -0.494, 18.151], [6.096, 7.563, 13.213], [10.129, 2.334, 11.714], [8.18, 7.252, 10.56], [6.848, 5.377, 16.711], [7.396, 1.787, 15.858], [4.184, 1.505, 14.957], [0.174, 8.083, 19.322], [1.333, 6.17, 18.762], [8.835, 6.168, 16.333], [0.516, 4.272, 13.551], [8.873, 1.004, 17.371], [0.596, 1.087, 16.848], [10.455, 1.39, 13.553], [6.199, 0.206, 15.808], [4.453, 8.275, 14.089], [1.873, 0.262, 10.911], [5.452, 3.079, 15.778], [6.623, 6.453, 19.503], [6.999, 0.893, 12.333], [6.858, 7.631, 15.103], [1.009, -0.077, 15.019], [-0.101, 2.592, 15.503]]}, "notes_on_the_results": {"known_limit": "Where our DFT code holds a lanthanide's 4f shell in the core, it uses pslibrary's PAW files with an added f projector. That projector was set by agreement with VASP, so a repeat in VASP isn't wholly independent. "}, "run_times": ["melt and quench of 2 cells with the learned potential PET-MAD, 64 runs (166 atoms): 2,064 to 7,037 s each on 4 vCPUs (AMD EPYC, Intel Xeon).", "r²SCAN relaxation in our DFT code, 128 runs (166 atoms): 518 to 2,985 s each on 16 vCPUs (AMD EPYC, Intel Xeon).", "HSE06 single point in our DFT code, 4 runs (166 atoms): 875 to 1,582 s each on 16 vCPUs (AMD EPYC, Intel Xeon)."]}